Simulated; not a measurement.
{"fragment": "H2", "formula": "H2", "covered_by": "Cl*, 10 in the cell, or 8.0 a nm²", "face": "tetragonal WSi₂(112)", "about": "Part of a network of reactions for the thermal atomic layer deposition of WSi2 on itself. The slab was cut from the crystal at rev-vdW-DF2's lattice (a = 3.226, c = 7.858 Å), and is 8.4 Å thick, with its lowest 57% of atoms held and Si outermost. In rev-vdW-DF2 it had the lowest surface energy of 19 endings of 9 low-index faces that aren't polar, each in its smallest cell, at chemical potentials midway between those of the film's equilibria with its two neighbouring solids. In rev-vdW-DF2's tests of this slab with Cl, CO and an adatom, a finer k-mesh than the energies' moved an energy of adsorption by up to 0.005 eV (0.3%), a wider cell (where the site was the same) by 0.04 eV (2.4%), and more held layers by 0.09 eV (5.5%), where the percentages are of those energies' mean size. Its outer atoms shift off their symmetric places, in patterns that lie within 0.02 eV a cell of one another. The film is taken to be this form of the crystal, though it may grow in another, or be amorphous.", "method": "Plane-wave PAW DFT in our DFT code. rev-vdW-DF2 made the structures and vibrations, from starts that learned potentials proposed, and r²SCAN+rVV10, optB88-vdW and RPBE are single points on those structures. optB88-vdW is close kin to rev-vdW-DF2, so their agreement shows little. RPBE has no dispersion, so it binds large fragments too weakly, to the slab and to each other. A star marks what is adsorbed. Energies are electronic, with no zero-point energy unless they say so. PET-MAD ran with D3 dispersion. The slab is W24Si60, with its lowest 48 atoms held, in a cell of 1.24 nm² by 25 Å, with a dipole correction. Its k-mesh is 2×2 shifted for structures and 3×3 for energies, which are extrapolated from a Gaussian smearing of 0.2 eV. Each energy had a search for lower electronic states. rev-vdW-DF2's also tested for a magnet, and the other methods have spin only where it found one. In a bond or a structure the slab's atoms are marked (s) and the layer's (l), and z is from the slab's highest atom under the layer alone. Atoms count as bonded within 1.22 times the sum of their covalent radii plus 0.1 Å, and hollows of different stacking aren't told apart. Wavenumbers are with the slab held still, so by the reduced mass the stretch of a bond to one of its atoms is too low, by up to about half where that atom is much the lighter. The layer is held still too, so the stretch of a heavy atom's bond to one of its light atoms can be several times too low. The layer's copies are spectators, and whatever the equation names is added to them. Every structure has that same count, which stay whole on the slab but are arranged anew, and its energy is taken against the layer alone, as its own search arranged it, which needn't be the lowest way. What is added can squeeze the spectators into the rest of a small cell, which can cost more than on a wide face at this coverage. Only a metal atom that is added, bare or in a complex, may bond to spectators, and not if one of its ligands is their like. Any other bond to one counts as another species, and so as another step. Whether such a layer would form, or last at a process's temperature, isn't tested here.", "the_layer_alone_in_rev-vdW-DF2": {"copies_by_their_bonds": {"Cl to 1 Si": 9, "Cl to 1 Si and 1 W": 1}, "it_rebuilds_the_face": "It moves atoms of the slab by up to about 1.8 Å."}, "known_errors": ["Against 9 binding energies of H, O and small molecules on Ru, Rh and Ir, derived from measurements, the mean absolute error was 0.33 eV (29% of the mean size) in rev-vdW-DF2, 0.49 (43%) in r²SCAN+rVV10, 0.33 (29%) in optB88-vdW and 0.29 (25%) in RPBE. In rev-vdW-DF2, all of them were too strong. RPBE's error is mostly that of NH₃ and two alkanes, which it binds too weakly or not at all. In rev-vdW-DF2, 7 differences between them of over 0.2 eV (0.61 on average) were 25% off, and 100% had the right sign. So rev-vdW-DF2 missed our pass mark (0.2 eV and 25%, with differences under 50% off and 85% right in sign). Trends between faces are barely tested. No measured case had a halogen, a precursor or a large ligand, or was on Mo or a compound.", "That check is of clean faces. Among spectators only two values were checked, water's binding among O on Ru and CO's barrier to burning among O on Rh (with 0.44 of a layer, against the measured 0.5), and the mean absolute error was 0.18 eV (20% of the mean size) in rev-vdW-DF2, 0.33 (37%) in r²SCAN+rVV10, 0.18 (21%) in optB88-vdW and 0.27 (30%) in RPBE. These are too few for a pass.", "A lower arrangement may exist. A fragment that is no step's reactant has seldom had such a start.", "Of 161 random states and tops on covered faces, a search twice as long from another seed found one lower by over 0.1 eV for 29 (18%), by 1.12 eV at most, and only a higher one for 25. It found one for 1 of the 2 that had none.", "In 14 random cases with no spin in the narrower cells, VASP's r²SCAN+rVV10 gave the saddles' heights over their two ends within 0.008 eV of this program's on average (1.0% of their mean size), and 0.04 eV at worst."], "search": "The learned potential PET-MAD relaxed 112 starts, and then 64 changes to the lowest. The starts brought the free molecule down onto the layer or into a hole in it, or took its poses from the clean face, so a lower form may lie behind a barrier. Some were set aside, as it left the surface (4 starts); one of the slab's atoms left its site (3 starts); it broke up (1 start). Another learned potential relaxed the lowest again. DFT relaxed 5 of the proposed structures.", "reaction": "H2(g) → H2*", "its_energy_eV": {"covered": {"rev-vdW-DF2": -0.07, "r²SCAN+rVV10": -0.11, "optB88-vdW": -0.03, "RPBE": 0.15, "range": "0.26 eV, of values near zero (0.08 eV without RPBE)", "signs": "differ, but only by RPBE's"}, "clean": {"rev-vdW-DF2": -0.06, "r²SCAN+rVV10": -0.06, "optB88-vdW": -0.08, "RPBE": 0.02}}, "rise_from_the_clean_face_eV": {"rev-vdW-DF2": 0.0, "r²SCAN+rVV10": -0.05, "optB88-vdW": 0.05, "RPBE": 0.13, "range": "0.18 eV, of values near zero (0.10 eV without RPBE)", "signs": "differ"}, "in_rev-vdW-DF2": {"bonded": "it lies clear of the slab", "bonded_on_the_clean_face": "no bond to the slab", "bonds_to_the_slab_Å": "none, and the nearest contact is 4.49 Å", "own_bonds_Å": {"H1–H2": 0.75}, "bader_charge_e": 0.0, "bader_charges_e": {"H1": -0.0, "H2": 0.0}, "work_function_eV": {"the_layer_alone": 5.82, "with_it": 5.78}, "wavenumbers_cm-1": "37i 21i 107 129 151 4286", "to_the_nearest_spectators_Å": ["H2–Cl(l) 3.36", "H2–Cl(l) 3.41", "H2–Cl(l) 3.44"], "structure_Å": "H1 0.00 0.00 3.42; H2 -0.54 0.29 2.98; Cl(l) -2.75 -1.35 1.05; Cl(l) 1.25 -0.33 0.14; Cl(l) 0.41 3.17 1.37"}, "notes_on_the_results": {"doubts": ["H2*, with the layer, moves an atom of the slab by about 1.73 Å, so it doesn't simply lie on the face as that was cut."]}, "run_times": ["a search for a fragment's layers with the learned potential PET-MAD (102 atoms): 2,910 s on 16 vCPUs (AMD EPYC).", "anneals by molecular dynamics, and relaxations with a learned potential, and not DFT (94 atoms): 142 s on one shared H100.", "relaxations with a learned potential, and not DFT, 2 runs (94 to 96 atoms): 2 s each on one shared H100.", "rev-vdW-DF2 relaxation of a slab in our DFT code, 10 runs (94 to 96 atoms): 66 to 496 s each on 16 vCPUs (AMD EPYC, Intel Xeon).", "rev-vdW-DF2 single point on a slab in our DFT code, with a search for lower electronic states, 3 runs (94 to 96 atoms): 21 to 281 s each on 16 vCPUs (AMD EPYC).", "a search for a fragment's poses with the learned potential PET-MAD (86 atoms): 230 s on 16 vCPUs (AMD EPYC).", "a search for a fragment's poses among spectators with the learned potential PET-MAD (96 atoms): 766 s on 16 vCPUs (Intel Xeon).", "r²SCAN+rVV10 single point on a slab in our DFT code, with a search for lower electronic states, 2 runs (94 to 96 atoms): 101 to 152 s each on 16 vCPUs (AMD EPYC).", "optB88-vdW single point on a slab in our DFT code, with a search for lower electronic states, 2 runs (94 to 96 atoms): 46 to 48 s each on 16 vCPUs (AMD EPYC).", "RPBE single point on a slab in our DFT code, with a search for lower electronic states, 2 runs (94 to 96 atoms): 27 to 53 s each on 16 vCPUs (AMD EPYC).", "rev-vdW-DF2 force constants of an adsorbate by finite differences in our DFT code (96 atoms): 314 s on 16 vCPUs (Intel Xeon)."]}